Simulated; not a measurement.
{"formula": "Ca10(PO4)6Te", "space_group": "P-3", "property": "surface energy and band edges", "of": {"face": "(1 0 -1 1)", "termination": "O (out of CaO2), with Ca (out of CaO) at 0.64 Å, O (out of CaO) at 0.96 Å, O at 1.23 Å, PO at 1.48 Å, CaO (out of CaO2) at 1.62 Å and PO2 at 2.00 Å beneath it as cut"}, "method": {"name": "r²SCAN on a slab, with HSE06 for the band edges that are marked so", "program": "dft", "known_error": "In our tests on ten faces, ionisation energies were on average 0.4 eV off in HSE06 and 0.8 in r²SCAN, and up to 1.1 and 1.7 too low (MgO), and seven faces' affinities 0.3 and 0.4 eV off on average, and up to 0.9 and 1.2; the surface energy is untested."}, "notes": ["The band edges are the crystal's own, and leave out the face's states in the gap.", "The cut isn't flat, but goes round some atoms.", "The cut breaks 21.3 Ca–O (2.33 to 2.70 Å) bonds per nm², besides 5.8 Ca–O (3.02 to 3.17 Å) contacts, for the two new faces together.", "The slab is bare and stoichiometric. A learned potential (PET-OMat) chose its cut and starting positions, from which r²SCAN relaxed it, with its middle held. A reconstruction may have been missed.", "The remaining notes are on the crystal's structure and ground state.", "The gap in r²SCAN is typically 20 to 30% too narrow, by our tests.", "With spin–orbit coupling a gap in r²SCAN is usually too narrow, so it needn't be nearer the real one than the gap without."], "caution": "Some of these results are doubtful; see the notes after them.", "values": {"surface_energy_J_per_m2": 1.06, "ionisation_energy_eV": 5.48, "electron_affinity_eV": 1.55, "ionisation_energy_hse06_eV": 5.91, "electron_affinity_hse06_eV": 1.26, "gap_at_face_eV": 3.7, "empty_surface_states_below_conduction_bottom_eV": 0.23, "tensile_surface_stress_averaged_over_directions_N_per_m": 0.5, "outer_atoms_move_out_from_slab_middle_A": {"O": -0.34}}, "structure": {"cell": {"a": 9.58, "c": 6.847}, "sites": [["Ca", "2d", "1/3", "2/3", 0.0098], ["Ca", "2d", "1/3", "2/3", 0.5187], ["Ca", "6g", 0.0176, 0.273, 0.7398], ["P", "6g", 0.0302, 0.4024, 0.2476], ["O", "6g", 0.0735, 0.3096, 0.3977], ["O", "6g", 0.0965, 0.3964, 0.0461], ["O", "6g", 0.1171, 0.5838, 0.3031], ["O", "6g", 0.1548, 0.6706, 0.7523], ["Te", "1a", 0, 0, 0]], "relaxed_in": "r²SCAN", "starting_structure": "a guess, made by putting other elements into another crystal's structure, and relaxing or resizing it with learned potentials", "slab": {"atoms": 123, "thickness_A": 15.8, "surface_cell": {"a": 9.58, "b": 11.77, "gamma": 66.0}}}, "ground_state": {"method": "r²SCAN", "program": "dft", "energy_above_hull_meV_per_atom": 0, "magnetic_order": "none"}, "notes_on_the_results": {"notes": ["Relaxing moves O atoms by up to 1.1 Å, so the values are of a face that has rearranged, and may no longer end as it was cut.", "The values leave out spin–orbit coupling, which takes the crystal's gap from 3.93 to 3.75 eV, and can move both band edges.", "Another cut of this face, which the learned potential puts about as low or lower, wasn't calculated to the end or failed a check.", "The remaining notes are on the crystal's structure and ground state.", "The ground state's band edges weren't searched for again with spin–orbit coupling, so its gap with that may be too wide."]}, "run_times": {"this_property": ["The learned potential PET-OMat, first guess at the structure, which DFT may not use (41 atoms): 8 s on 4 vCPUs (AMD EPYC).", "The learned potential PET-OMat, screening and relaxations of candidate slabs, 4 runs: from 4.5 min (at most 128 atoms, 1 face) to 18 min (at most 128 atoms, 9 faces) on 16 vCPUs (AMD EPYC), summing to 44 min.", "r²SCAN relaxation in a fixed cell, 6 runs (4 k-points, cell with vacuum): from 73 s (123 atoms, 7 steps) to 2.9 min (123 atoms, 8 steps) on 16 vCPUs (Intel Xeon), summing to 11 min.", "r²SCAN single point, 12 runs: from 14 s (41 atoms, 36 k-points) to 11 min (123 atoms, 30 k-points, cell with vacuum) on 16 vCPUs (Intel Xeon), summing to 29 min.", "r²SCAN single point, 2 runs (41 atoms, 30 k-points): 38 to 53 s each on 4 vCPUs (Intel Xeon).", "r²SCAN single point with band energies, 3 runs (123 atoms, cell with vacuum): from 2.1 min (9 k-points, bands at 6 k-points) to 4.2 min (6 k-points, bands at 14 k-points) on 16 vCPUs (Intel Xeon), summing to 10 min.", "r²SCAN single point with band energies, 2 runs (41 atoms, 12 k-points, bands at 1 k-point): 19 to 20 s each on 4 vCPUs (Intel Xeon).", "HSE06 single point with band energies (41 atoms, 12 k-points, bands at 1 k-point): 40 s on 16 vCPUs (Intel Xeon).", "HSE06 single point, 2 runs (82 atoms, 4 k-points, cell with vacuum): 2.6 to 3.3 min each on 16 vCPUs.", "Together these used 27 vCPU-hours.", "These runs were for 4 cuts of its faces together."]}}